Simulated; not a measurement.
{"material": "HfO2 with Zr on 50% of the cation sites, stress-free", "series": ["HfO2 with n Zr on cation sites, in a cell of 32 formula units, stress-free: the number n changes", "HfO2 with 16 Zr on cation sites, in a cell of 32 formula units, stress-free: the dopants' arrangement changes"], "method": "Plane-wave PAW DFT in our DFT code, with static nuclei, in a neutral periodic cell of 32 formula units, Hf16Zr16O64. Structures were searched with the learned potential PET-MAD, which also proposed the steps, and relaxed on r²SCAN+rVV10's forces at the k-point (¼, ¼, ¼). Values in r²SCAN, PBEsol and LDA are each relaxed again in that functional, on its own lattice, and HSE06's are single points on the r²SCAN+rVV10 structures. Energies, gaps and charges are taken on four k-points that include Γ, after a search for lower electronic states, which also tries spin in the main method, and in the others if the gap is narrow. A gap is between the last filled and the first empty level there, a defect's included. The smooth cutoff is centred at 570 eV, or 510 eV in HSE06. The cell's edges are free and its angles held. The polar phase's long axis is a, its polar and spacer layers alternate along b, and its polar axis is c. Space groups are those of the pure oxides. The starting state was tested for a plateau by relaxing its atoms further, towards 0.001 eV/Å, and then its cell if they moved, and any fall of over 0.5 meV per formula unit was kept. The reversed states and any minimum on a route weren't tested so. The cations are in one fixed quasi-random arrangement. Coordinations are Hoppe's effective ones, with their weighted bond lengths. The dopants' and vacancies' sites aren't searched again in the reversed state, so it can differ in energy. Uniform reversal is a climbing elastic band on which the rows of anions along c are held in step, as is the ions' net shift along a and b. The atoms are otherwise free. A barrier is its top over the starting state. That top wasn't tested for a second unstable direction, so a lower way may lie beside it. The polarisation is half the charge that a reversal moves along c, by Berry phases. Those phases, and the images' and the reversed state's energies, are at (¼, ¼, ¼). The steepest slope is the field along c at which the band's own path would run downhill throughout. Nothing is relaxed in a field, so it only estimates the intrinsic coercive field. Real films switch by nuclei and moving walls, at lower fields. The free path holds no atoms, and its barrier depends on the cell's size. It was searched with PET-MAD, on which its way between the saddles rests. The other methods have only the saddle that is highest in the main one.", "known_errors": ["The checks against measurements give mean differences, for r²SCAN+rVV10 unless another method is named. Our marks were set beforehand. A value's is in brackets, and changes between compositions or stresses have to be within 50% of their size, with 80% going the right way.", "The polarisation by the tetragonal route, against spontaneous ones inferred from Y-doped HfO2 films: 12% off on 3 values (mark 20%). This met our marks.", "That polarisation, against √3 times the remanent one of (111) HfO2 films with Ce, Y or Zr: 2.1 times as large on 5 values (mark 20%); the changes are 46% off; 2 of 2 go the right way. This missed our marks. A remanent value counts only the part of a film that is polar and switches.", "The steepest slope of a uniform reversal's energy against its polarisation, on the route where it's least, against the coercive fields along c of (111) HfO2 films with Ce, Y or Zr: 7.7 times as large on 5 values (mark 50%). This missed our marks. Films switch by nuclei and moving walls.", "Barriers have no measured values. Other dopants weren't checked, nor the effects of vacancies or strain.", "VASP's r²SCAN+rVV10 differs by 4% on 22 barriers (of 74 meV per formula unit on average).", "In undoped crystals, on 24 barriers (of 106 meV per formula unit on average), the differences from the RPA are 5% for r²SCAN+rVV10, 7% for r²SCAN, 5% for PBEsol, 9% for LDA and 12% for HSE06.", "The free path is searched twice, the second time harder, and the lower sound one is kept. ", "Our DFT code warns that the Berry phases' mesh is coarse, but 2×2×4 k-points changed 15 polarisations by 0.3% at most.", "Another quasi-random arrangement of the dopants changed 48 uniform barriers by 11% on average, and 37 meV per formula unit at most."], "starting_state": {"r²SCAN+rVV10": {"a_b_c_A": [5.25, 5.04, 5.063], "volume_per_cation_site_A3": 33.49, "by_element": {"Zr": {"coordination": 6.8, "bond_A": 2.145, "bader_charge_e": 2.69}, "Hf": {"coordination": 6.8, "bond_A": 2.133, "bader_charge_e": 2.73}, "O": {"coordination": 3.4, "bond_A": 2.138, "bader_charge_e": -1.36}}, "mean_anion_shifts_from_fluorite_A": {"tetragonal_along_a": 0.354, "polar_along_c": 0.287, "antipolar_along_c": 0.283}}, "gap_eV": {"r²SCAN+rVV10": 4.58, "HSE06": 5.72}}, "uniform_reversal": {"by the tetragonal structure": {"motion": "The threefold oxygens go back through their fluorite sites, and the same layers end polar.", "barrier_meV_per_formula_unit": {"r²SCAN+rVV10": 62.2, "r²SCAN": 61.1, "PBEsol": 59.2, "LDA": 56.9, "HSE06": 59.4}, "polarisation_uC_per_cm2": {"r²SCAN+rVV10": 53.8, "r²SCAN": 52.0, "PBEsol": 54.5, "LDA": 56.7}, "steepest_slope_as_a_field_there_and_back_MV_per_cm": {"r²SCAN+rVV10": [15.0, 15.1], "r²SCAN": [14.3, 14.5], "PBEsol": [14.3, 14.3], "LDA": [14.8, 14.8]}, "reversed_state's_energy_meV_per_formula_unit": {"r²SCAN+rVV10": -0.1, "r²SCAN": -0.1, "PBEsol": 0.0, "LDA": -0.1}, "r²SCAN+rVV10": {"tetragonal_minimum": "yes", "anions'_mean_travel_against_the_cations_A": 0.574, "effective_charge_of_an_anion_over_that_travel_e": -1.96, "images": {"charge_switched_uC_per_cm2": [0.0, 7.2, 14.2, 21.6, 32.3, 40.0, 53.9, 67.8, 75.4, 85.8, 93.4, 100.4, 107.5], "energy_meV_per_formula_unit": [0.0, 8.5, 28.2, 49.8, 62.1, 59.1, 53.7, 59.2, 62.2, 50.4, 28.2, 8.5, -0.1], "largest_force_left_eV_per_A": 0.03}}, "top": {"r²SCAN+rVV10": {"a_b_c_A": [5.218, 5.069, 5.074], "volume_per_cation_site_A3": 33.55, "by_element": {"Zr": {"coordination": 6.4, "bond_A": 2.139, "bader_charge_e": 2.7}, "Hf": {"coordination": 6.3, "bond_A": 2.124, "bader_charge_e": 2.74}, "O": {"bond_A": 2.131, "bader_charge_e": -1.36}}, "mean_anion_shifts_from_fluorite_A": {"tetragonal_along_a": 0.296, "polar_along_c": -0.106, "antipolar_along_c": -0.071}}, "gap_eV": {"r²SCAN+rVV10": 4.86, "HSE06": 6.01}}}, "with the layers changing roles": {"motion": "The spacer layers turn polar as the polar ones turn into spacers. Halfway is the Pbcn structure, or the tetragonal one where the antipolar shift vanishes.", "barrier_meV_per_formula_unit": {"r²SCAN+rVV10": 98.9, "r²SCAN": 70.6, "PBEsol": 97.7, "LDA": 145.2, "HSE06": 54.6}, "HSE06_along_the_band": {"about": "The r²SCAN+rVV10 top is image 4, where the start is 0. HSE06 was run on each inner image whose r²SCAN+rVV10 energy over the start is positive and exceeds 80% of HSE06's at that top, and its highest counts as its top. Its own path wasn't relaxed.", "energy_by_image_meV_per_formula_unit": {"2": 35.9, "3": 54.6, "4": 50.3, "5": 32.7, "6": 18.6, "7": 32.2, "8": 49.9, "9": 54.3, "10": 36.1}}, "another_way": "In r²SCAN+rVV10 this band keeps an antipolar shift halfway, as the Pbcn structure does. A second band to the same state, begun by the tetragonal structure, has a barrier of 62.2 meV per formula unit. So this route's other values aren't for the lowest way to that state.", "polarisation_uC_per_cm2": {"r²SCAN+rVV10": 53.8, "r²SCAN": 52.0, "PBEsol": 54.5, "LDA": 56.7}, "steepest_slope_as_a_field_there_and_back_MV_per_cm": {"r²SCAN+rVV10": [17.5, 17.3], "r²SCAN": [14.1, 14.0], "PBEsol": [17.1, 16.9], "LDA": [21.9, 21.9]}, "reversed_state's_energy_meV_per_formula_unit": {"r²SCAN+rVV10": 0.1, "r²SCAN": 0.1, "PBEsol": 0.1, "LDA": 0.1}, "antipolar_shift_near_halfway_A": {"r²SCAN+rVV10": 0.39, "r²SCAN": 0.4, "PBEsol": 0.39, "LDA": 0.37}, "r²SCAN+rVV10": {"anions'_mean_travel_against_the_cations_A": 0.574, "effective_charge_of_an_anion_over_that_travel_e": -1.96, "images": {"charge_switched_uC_per_cm2": [0.0, 10.9, 22.6, 33.1, 42.5, 49.5, 53.7, 58.3, 65.1, 74.5, 85.1, 96.8, 107.6], "energy_meV_per_formula_unit": [0.0, 16.0, 55.9, 88.7, 99.0, 93.8, 89.4, 93.6, 98.7, 88.3, 56.1, 16.2, 0.1], "largest_force_left_eV_per_A": 0.04}}, "top": {"r²SCAN+rVV10": {"a_b_c_A": [5.545, 5.016, 5.144], "volume_per_cation_site_A3": 35.77, "by_element": {"Zr": {"coordination": 5.7, "bond_A": 2.097, "bader_charge_e": 2.7}, "Hf": {"coordination": 5.8, "bond_A": 2.084, "bader_charge_e": 2.74}, "O": {"coordination": 2.9, "bond_A": 2.09, "bader_charge_e": -1.36}}, "mean_anion_shifts_from_fluorite_A": {"tetragonal_along_a": 0.492, "polar_along_c": 0.069, "antipolar_along_c": 0.313}}, "gap_eV": {"r²SCAN+rVV10": 5.22, "HSE06": 6.38}}}, "across the cation planes": {"motion": "The threefold oxygens go on through a plane of cations, by the Pbcm structure. That moves charge the opposite way to the other two routes.", "barrier_meV_per_formula_unit": {"r²SCAN+rVV10": 147.9, "r²SCAN": 161.5, "PBEsol": 152.3, "LDA": 148.1, "HSE06": 181.5}, "polarisation_uC_per_cm2": {"r²SCAN+rVV10": 67.3, "r²SCAN": 68.5, "PBEsol": 66.9, "LDA": 66.7}, "steepest_slope_as_a_field_there_and_back_MV_per_cm": {"r²SCAN+rVV10": [15.5, 15.6], "r²SCAN": [16.5, 16.5], "PBEsol": [16.1, 16.1], "LDA": [16.1, 16.1]}, "reversed_state's_energy_meV_per_formula_unit": {"r²SCAN+rVV10": 0.0, "r²SCAN": 0.0, "PBEsol": 0.0, "LDA": 0.0}, "r²SCAN+rVV10": {"anions'_mean_travel_against_the_cations_A": 0.692, "effective_charge_of_an_anion_over_that_travel_e": -2.03, "images": {"charge_switched_uC_per_cm2": [0.0, 8.1, 18.6, 32.8, 49.5, 67.3, 85.1, 101.8, 116.0, 126.5, 134.6], "energy_meV_per_formula_unit": [0.0, 8.8, 36.8, 82.4, 128.5, 147.8, 128.4, 82.3, 36.6, 8.6, 0.0], "largest_force_left_eV_per_A": 0.04}}, "top": {"r²SCAN+rVV10": {"a_b_c_A": [5.28, 4.993, 4.953], "volume_per_cation_site_A3": 32.65, "by_element": {"Zr": {"coordination": 6.1, "bond_A": 2.128, "bader_charge_e": 2.68}, "Hf": {"coordination": 6.1, "bond_A": 2.11, "bader_charge_e": 2.72}, "O": {"coordination": 3.0, "bond_A": 2.105, "bader_charge_e": -1.35}}, "mean_anion_shifts_from_fluorite_A": {"tetragonal_along_a": 0.37, "polar_along_c": 0.619, "antipolar_along_c": 0.619}}, "gap_eV": {"r²SCAN+rVV10": 4.66, "HSE06": 5.67}}}}, "easiest_uniform_route": {"r²SCAN+rVV10": "by the tetragonal structure or with the layers changing roles (within 2 meV)", "note": "r²SCAN+rVV10 counts the second band with the layers changing roles. The other methods have only the first bands."}, "lowest_free_path_found": {"search": "PET-MAD relaxed 14 paths, towards 3 reversed states. The one that was kept, by its r²SCAN+rVV10 top, began as the route across the cation planes, taken by single rows of oxygen. It has 5 high summits in PET-MAD, of which r²SCAN+rVV10 refined 1. No path began from the second, lower band with the layers changing roles, which might have led to a lower one.", "barrier_meV_per_formula_unit": {"r²SCAN+rVV10": 56.8, "r²SCAN": 61.4, "PBEsol": 56.3, "LDA": 55.8}, "PET-MAD": {"deepest_well_on_the_way_under_both_polar_states_meV_per_formula_unit": 14}, "r²SCAN+rVV10": {"barrier_eV_per_cell": 1.82, "barrier_over_the_lowest_uniform_one": 0.91, "rows_of_oxygen_at_the_top": {"under a fifth of the way": 5, "on their way": 3, "over four fifths of the way": 0}}, "top": {"r²SCAN+rVV10": {"a_b_c_A": [5.245, 5.011, 5.054], "volume_per_cation_site_A3": 33.21, "by_element": {"Zr": {"coordination": 6.7, "bond_A": 2.145, "bader_charge_e": 2.69}, "Hf": {"coordination": 6.7, "bond_A": 2.129, "bader_charge_e": 2.73}, "O": {"coordination": 3.4, "bond_A": 2.133, "bader_charge_e": -1.35}}, "mean_anion_shifts_from_fluorite_A": {"tetragonal_along_a": 0.355, "polar_along_c": 0.453, "antipolar_along_c": 0.454}}, "gap_eV": {"r²SCAN+rVV10": 4.55, "HSE06": 5.67}}}, "changes": {"from": "HfO2, stress-free", "the barrier to uniform reversal by the tetragonal structure, in meV per formula unit": {"r²SCAN+rVV10": -23.4, "r²SCAN": -23.5, "PBEsol": -20.6, "LDA": -22.0, "HSE06": -20.8, "methods_agree_on_the_sign": "yes"}, "the barrier to uniform reversal with the layers changing roles, in meV per formula unit": {"r²SCAN+rVV10": 6.1, "r²SCAN": 5.1, "PBEsol": 7.4, "LDA": 10.6, "HSE06": 2.6, "methods_agree_on_the_sign": "yes"}, "the barrier to uniform reversal across the cation planes, in meV per formula unit": {"r²SCAN+rVV10": -19.8, "r²SCAN": -20.5, "PBEsol": -18.2, "LDA": -18.1, "HSE06": -18.6, "methods_agree_on_the_sign": "yes"}, "the barrier on the lowest free path found, in meV per formula unit": {"r²SCAN+rVV10": -4.1, "r²SCAN": -4.0, "PBEsol": -3.7, "LDA": -3.9, "methods_agree_on_the_sign": "yes"}, "the polarisation that reverses by the tetragonal structure, in μC/cm²": {"r²SCAN+rVV10": -0.1, "r²SCAN": -0.2, "PBEsol": 0.1, "LDA": -0.2, "methods_agree_on_the_sign": "too close to tell"}, "the polarisation that reverses across the cation planes, in μC/cm²": {"r²SCAN+rVV10": -0.9, "r²SCAN": -0.8, "PBEsol": -0.8, "LDA": -0.7, "methods_agree_on_the_sign": "yes"}}, "r²SCAN+rVV10_structure_at_the_top_by_the_tetragonal_structure": {"cell_A": [[10.435, 0.0, 0.0], [0.0, 10.138, 0.0], [0.0, 0.0, 10.149]], "fractional_positions": {"Zr": "0.9954 0.0004 0.0256; 0.9951 0.0024 0.5252; 0.0050 0.2482 0.2749; 0.9964 0.5005 0.5251; 0.0051 0.7467 0.7753; 0.2554 0.0023 0.7764; 0.2554 0.5025 0.2757; 0.5052 0.2489 0.2752; 0.4946 0.5038 0.0255; 0.4951 0.5023 0.5263; 0.5043 0.7495 0.7752; 0.7461 0.2477 0.0246; 0.7546 0.5023 0.2751; 0.7552 0.5015 0.7746; 0.7451 0.7491 0.0250; 0.7451 0.7485 0.5246", "Hf": "0.0055 0.2471 0.7766; 0.9945 0.5027 0.0259; 0.0048 0.7475 0.2765; 0.2564 0.0032 0.2773; 0.2438 0.2473 0.0265; 0.2444 0.2483 0.5274; 0.2559 0.5024 0.7770; 0.2443 0.7481 0.0272; 0.2440 0.7475 0.5260; 0.4945 0.0028 0.0267; 0.4939 0.0035 0.5261; 0.5052 0.2475 0.7767; 0.5053 0.7489 0.2763; 0.7549 0.0031 0.2760; 0.7548 0.0021 0.7753; 0.7439 0.2468 0.5265", "O": "0.1488 0.1167 0.1472; 0.1029 0.1189 0.3967; 0.1479 0.1182 0.6472; 0.1023 0.1187 0.8976; 0.0928 0.3640 0.1329; 0.1585 0.3662 0.3867; 0.0907 0.3620 0.6346; 0.1601 0.3628 0.8831; 0.1474 0.6172 0.1461; 0.1026 0.6203 0.3974; 0.1491 0.6170 0.6469; 0.1024 0.6162 0.8967; 0.0898 0.8609 0.1331; 0.1590 0.8647 0.3832; 0.0923 0.8630 0.6330; 0.1583 0.8642 0.8852; 0.3976 0.1313 0.1477; 0.3516 0.1330 0.3988; 0.3980 0.1327 0.6475; 0.3525 0.1343 0.8976; 0.3423 0.3846 0.1334; 0.4088 0.3872 0.3832; 0.3399 0.3863 0.6336; 0.4098 0.3884 0.8812; 0.3972 0.6336 0.1477; 0.3522 0.6346 0.3970; 0.3968 0.6318 0.6477; 0.3508 0.6332 0.8982; 0.3393 0.8872 0.1334; 0.4096 0.8887 0.3824; 0.3420 0.8857 0.6330; 0.4087 0.8876 0.8846; 0.6480 0.1180 0.1471; 0.6020 0.1176 0.3977; 0.6476 0.1177 0.6476; 0.6015 0.1171 0.8969; 0.5933 0.3659 0.1337; 0.6593 0.3636 0.3844; 0.5908 0.3622 0.6330; 0.6584 0.3622 0.8817; 0.6473 0.6204 0.1479; 0.6017 0.6190 0.3969; 0.6477 0.6186 0.6469; 0.6021 0.6188 0.8968; 0.5893 0.8651 0.1338; 0.6586 0.8641 0.3820; 0.5913 0.8659 0.6331; 0.6584 0.8652 0.8833; 0.8978 0.1309 0.1479; 0.8512 0.1317 0.3983; 0.8976 0.1320 0.6481; 0.8523 0.1301 0.8965; 0.8432 0.3862 0.1329; 0.9088 0.3861 0.3825; 0.8409 0.3846 0.6326; 0.9095 0.3837 0.8846; 0.8989 0.6319 0.1479; 0.8528 0.6324 0.3966; 0.8981 0.6303 0.6476; 0.8528 0.6289 0.8990; 0.8399 0.8869 0.1342; 0.9081 0.8862 0.3824; 0.8417 0.8859 0.6343; 0.9070 0.8840 0.8838"}}, "run_times": ["tighter r²SCAN+rVV10 relaxations of the phases in our DFT code, 15 runs (96 atoms): 52 to 249 s each on 8 vCPUs (Intel Xeon).", "one route's r²SCAN+rVV10 relaxations and elastic bands in our DFT code, with starts and steps from PET-MAD, 4 runs (96 atoms): 475 to 891 s each on 8 vCPUs (AMD EPYC, Intel Xeon).", "a search for paths with PET-MAD, and its r²SCAN+rVV10 saddles in our DFT code, 2 runs (96 atoms): 1,020 to 2,083 s each on 16 vCPUs (Intel Xeon).", "r²SCAN+rVV10 single points in our DFT code, with a search for lower electronic states and Bader charges (96 atoms): 1,760 s on 8 vCPUs (AMD EPYC).", "the phases, bands and saddle relaxed again in r²SCAN, in our DFT code, with steps from PET-MAD (96 atoms): 1,605 s on 8 vCPUs (Intel Xeon).", "tighter r²SCAN relaxations of the phases in our DFT code (96 atoms): 1,333 s on 8 vCPUs (Intel Xeon).", "r²SCAN single points in our DFT code, with a search for lower electronic states (96 atoms): 1,085 s on 8 vCPUs (Intel Xeon).", "the phases, bands and saddle relaxed again in PBEsol, in our DFT code, with steps from PET-MAD (96 atoms): 1,072 s on 8 vCPUs (Intel Xeon).", "tighter PBEsol relaxations of the phases in our DFT code (96 atoms): 437 s on 8 vCPUs (Intel Xeon).", "PBEsol single points in our DFT code, with a search for lower electronic states (96 atoms): 137 s on 8 vCPUs (AMD EPYC).", "the phases, bands and saddle relaxed again in LDA, in our DFT code, with steps from PET-MAD (96 atoms): 1,323 s on 8 vCPUs (Intel Xeon).", "tighter LDA relaxations of the phases in our DFT code (96 atoms): 641 s on 8 vCPUs (Intel Xeon).", "LDA single points in our DFT code, with a search for lower electronic states (96 atoms): 646 s on 8 vCPUs (Intel Xeon).", "HSE06 single points in our DFT code, with a search for lower electronic states (96 atoms): 4,823 s on 16 vCPUs (Intel Xeon).", "r²SCAN+rVV10 single points in our DFT code, with a search for lower electronic states and Berry phases (96 atoms): 1,721 s on 8 vCPUs (Intel Xeon).", "r²SCAN single points in our DFT code, with a search for lower electronic states and Berry phases (96 atoms): 2,831 s on 8 vCPUs (Intel Xeon).", "PBEsol single points in our DFT code, with a search for lower electronic states and Berry phases (96 atoms): 1,271 s on 8 vCPUs (Intel Xeon).", "LDA single points in our DFT code, with a search for lower electronic states and Berry phases (96 atoms): 1,251 s on 8 vCPUs (Intel Xeon).", "r²SCAN+rVV10 single points in our DFT code, with a search for lower electronic states, 3 runs (96 atoms): 175 to 464 s each on 8 vCPUs (Intel Xeon).", "HSE06 single points in our DFT code, with a search for lower electronic states (96 atoms): 75 s on one H100."]}